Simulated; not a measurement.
{"material": "amorphous MgAl₂O₄", "defect": "Hf in place of Al", "method": "These results are calculated by density functional theory, in the hybrid HSE06 unless a key names another functional. The film is modelled by 6 periodic cells, with no surface, which were chosen from 8 for a low energy and a wide gap. First the learned potential PET-MAD-S 1.6 quenched them from the melt at about 60 K/ps, with springs to keep hot anions from pairing. r²SCAN then aged each by keeping whichever of over 100 local disturbances lowered it, and r²SCAN+rVV10 relaxed it to zero stress. Plain r²SCAN then relaxed its atoms once more. Each site is a random Al atom of a cell. The film only relaxes about the defect, and isn't melted or annealed with it, so an impurity that was there during growth may be bonded otherwise. Our plane-wave PAW DFT code relaxed each charge at fixed volume and spin, first in r²SCAN (500 eV) from distorted starts and from the neighbouring charges' structures, and then in HSE06 (450 eV) from the best of those, at the k-point (¼, ¼, ¼), with Γ too for the band edges. Spin–orbit coupling and zero-point motion are left out. Charged cells have Kumagai and Oba's correction, and vertical levels that of Gake et al., both in our own code, with the film's dielectric constants from perturbation theory in r²SCAN, at Γ in one to three of its cells.", "known_error": "In our tests, mostly on vacancies, H and main-group guests in oxides and nitrides, a site's thermodynamic level in HSE06 moved by 0.05 eV in VASP at the same structures (root mean square), by 0.2 in a cell four times as large, and by 0.2 with 60% more starts, which moved a mean of six sites by 0.1. Most hardly moved, and a few by 1 eV or more. Those starts moved HSE06's vertical levels by 0.4 eV, and formation energies in both HSE06 and r²SCAN by 0.2, apart from two sites in Si₃N₄. Where we compared them, HSE06's gaps of such cells lay from about 1.5 eV under measured ones (SiO₂ and AlN) to about 1 over (Nb₂O₅), so whether a level near an edge is in a real film's gap isn't settled.", "check_against_measurements": "In HSE06, eleven vertical levels in amorphous oxides were 0.9 eV from measured absorption, photoemission and detrapping energies (root mean square), which misses our bar of 0.6, though an absorption also has the attraction that these leave out. The error in a change was 1.2 eV, against 2.1 for predicting none. HSE06's thermodynamic levels in two silicate glasses failed against redox potentials in melts: under 80% of pairs were in order, and changes were worse than predicting none. A melt compensates each charge and these cells don't, and the errors follow the defect's charge, by about 1 eV for each unit.", "definitions": "A level is the Fermi level at which two relaxed charges are equal in energy, whatever barrier lies between them. A vertical level keeps the atoms of its first charge, and has no attraction between electron and hole. Each method's edges are its own highest filled and lowest empty levels of the same cell with nothing added. They can be tail states, and they and the film's own traps can lie on the miscoordinated atoms that a fast quench leaves. U is the level at which a charge gains an electron less that at which it loses one. It is given only at sites where every carrier is on or beside the defect, and the spin on the Hf changes in both steps with no bond between anions made or broken, so its mean needn't be the difference of the mean levels. A carrier counts as spread if under about half of it lies in a sphere of 15 atoms' volume. So small a cell can't hold a shallow, hydrogen-like state. A state with no unpaired electron is spin-restricted. Each method has its own state of each charge, which is the lowest that it found, except that one with a spread carrier has to be 0.7 eV lower to count, and one with a carrier trapped elsewhere 0.5 eV. Charges that weren't tried can be lower, as the film itself can trap further carriers. A bond is any contact within 0.45 Å of the covalent radii's sum that no third atom bridges at over 80°. Formation energies have the Fermi level at the method's own valence edge, and exchange atoms with hcp Hf and fcc Al. They leave out what the glass itself gained, where undoing the defect shows a gain. If the Hf held all the change, its formal valence would be the charge plus 3. An atom's spin or share is that in its Voronoi cell.", "charges_tried": ["+1", "0", "−1"], "site": "5 of 6", "place_angstrom": [1.55, 3.83, 8.98], "bonds_of_the_Al_that_was_there_in_r2scan": "O at 1.91, O at 1.91, O at 1.93, O at 1.94, O at 2.00, O at 2.02 Å", "the_host_cells_atoms_by_number_of_bonds_in_r2scan": {"Al": {"4": 20, "5": 8, "6": 2}, "Mg": {"4": 2, "5": 10, "6": 3}, "O": {"2": 1, "3": 31, "4": 27, "5": 1}}, "structure_before_relaxing_made_from_the_r2scan_host": {"lattice_angstrom": [[10.273, 0.013, -0.194], [0.013, 10.474, -0.125], [-0.193, -0.126, 10.671]], "positions_angstrom": {"Al1": [0.0, 4.63, 5.77], "Al2": [-0.74, 8.29, 9.81], "Al3": [2.14, 2.19, 1.51], "Al4": [6.26, 0.18, 3.02], "Al5": [10.37, 5.87, 7.88], "Al6": [6.32, 7.61, 3.11], "Al7": [8.72, 0.2, 7.76], "Al8": [4.37, 4.16, 2.86], "Al9": [6.76, 8.3, 8.39], "Al10": [5.76, 2.62, 5.35], "Al11": [2.84, 1.79, 7.32], "Al12": [0.47, 4.34, 3.22], "Al13": [10.03, 9.59, 5.13], "Al14": [5.67, 7.75, 0.19], "Al15": [7.42, 4.69, 3.81], "Al16": [0.39, 2.0, 6.72], "Al17": [4.22, 7.07, 7.0], "Al18": [1.99, 5.23, 0.73], "Al19": [8.89, 7.08, 4.88], "Al20": [1.87, 9.85, 3.3], "Al21": [3.37, 7.09, 2.07], "Al22": [8.21, 9.26, 1.19], "Al23": [4.04, 2.25, 9.88], "Al24": [7.39, 5.6, 9.56], "Al25": [3.21, 9.49, 5.88], "Al26": [6.65, 3.67, 0.79], "Al27": [2.37, 7.4, 9.91], "Al28": [8.36, 1.2, 10.35], "Al29": [5.61, 0.79, 7.33], "Mg30": [6.28, 5.41, 6.61], "Mg31": [3.41, 10.07, 0.82], "Mg32": [1.05, 0.64, 9.88], "Mg33": [7.96, 3.09, 7.39], "Mg34": [3.9, 9.6, 8.66], "Mg35": [5.98, 0.21, 10.63], "Mg36": [9.9, 3.89, 0.16], "Mg37": [1.71, 7.2, 4.77], "Mg38": [6.58, 9.02, 5.76], "Mg39": [1.33, 8.95, 7.93], "Mg40": [2.93, 4.34, 5.94], "Mg41": [3.59, 1.8, 4.21], "Mg42": [4.37, 4.91, 9.1], "Mg43": [9.98, 1.05, 2.37], "Mg44": [0.39, 7.25, 2.09], "O45": [5.7, 1.5, 4.0], "O46": [10.15, 7.26, 3.76], "O47": [1.33, 4.84, 7.26], "O48": [9.46, 6.09, 6.3], "O49": [1.82, 7.02, 0.8], "O50": [4.99, 0.96, 9.04], "O51": [2.54, 5.44, 9.72], "O52": [7.84, 9.97, 10.31], "O53": [6.24, 9.16, 3.88], "O54": [4.87, 9.74, 6.64], "O55": [8.09, 7.31, 9.12], "O56": [8.47, 1.66, 8.68], "O57": [9.7, 8.46, 0.71], "O58": [0.56, 7.33, 8.94], "O59": [0.38, 5.21, 1.72], "O60": [7.21, 9.8, 7.57], "O61": [4.3, 3.75, 4.61], "O62": [-0.16, 4.63, 9.3], "O63": [9.19, 4.47, 3.9], "O64": [2.23, 8.13, 3.03], "O65": [3.18, 5.26, 2.06], "O66": [3.04, 1.4, 0.02], "O67": [9.75, 0.51, 6.35], "O68": [9.53, 3.25, 6.27], "O69": [-0.35, 9.75, 8.82], "O70": [7.2, 2.04, 0.5], "O71": [3.58, 2.65, 2.39], "O72": [1.2, 8.77, 5.97], "O73": [5.58, 8.85, 9.58], "O74": [4.86, 6.79, 2.92], "O75": [3.26, 3.12, 8.54], "O76": [2.59, 0.02, 7.49], "O77": [5.27, 10.39, 1.46], "O78": [1.7, 3.54, 0.2], "O79": [7.38, 6.5, 4.08], "O80": [0.81, 2.7, 2.74], "O81": [6.86, 1.73, 6.55], "O82": [6.26, 4.2, 2.49], "O83": [1.39, 5.01, 4.65], "O84": [1.92, 0.38, 2.01], "O85": [6.06, 7.38, 7.02], "O86": [0.24, 10.21, 3.8], "O87": [3.47, 7.71, 5.59], "O88": [10.11, 1.62, 0.37], "O89": [4.01, 7.94, 0.6], "O90": [4.95, 3.56, 10.54], "O91": [1.08, 2.06, 8.36], "O92": [7.18, 4.68, 8.12], "O93": [6.96, 7.98, 1.43], "O94": [2.16, 9.3, 9.86], "O95": [4.42, 1.91, 6.47], "O96": [6.82, 4.07, 5.32], "O97": [4.34, 5.33, 7.08], "O98": [3.04, -0.04, 4.55], "O99": [5.75, 6.18, 9.93], "O100": [3.27, 7.72, 8.31], "O101": [1.92, 2.39, 5.91], "O102": [8.03, 0.1, 2.45], "O103": [8.56, 8.67, 5.49], "O104": [8.01, 4.65, 0.22], "Hf105": [1.55, 3.83, 8.98]}}, "gap_in_hse06_ev": 5.15, "gap_in_r2scan_ev": 4.05, "levels": [{"charges": "+1/0", "above_valence_edge_in_hse06_ev": 5.15, "below_conduction_edge_in_hse06_ev": 0.0, "above_valence_edge_in_r2scan_ev": 4.2, "notes_on_hse06": ["Here it lies above the conduction edge, so charge 0 is at best metastable."]}, {"charges": "0/−1", "above_valence_edge_in_hse06_ev": 4.98, "below_conduction_edge_in_hse06_ev": 0.16, "above_valence_edge_in_r2scan_ev": 4.24}, {"charges": "+1/−1", "above_valence_edge_in_hse06_ev": 5.07, "below_conduction_edge_in_hse06_ev": 0.08, "above_valence_edge_in_r2scan_ev": 4.22}], "vertical_levels": [{"from_charge": "0", "to_charge": "+1", "above_valence_edge_in_hse06_ev": 3.19, "below_conduction_edge_in_hse06_ev": 1.96}, {"from_charge": "−1", "to_charge": "0", "above_valence_edge_in_hse06_ev": 3.04, "below_conduction_edge_in_hse06_ev": 2.11}], "u_by_charge_in_hse06_ev": {"0": -0.17}, "gained_by_the_glass_itself_in_hse06_ev": 0.03, "gained_by_the_glass_itself_in_r2scan_ev": 0.02, "states_in_hse06": [{"charge": "+1", "unpaired_electrons": 0, "lowest_of_the_charges_tried_at_fermi_levels": "below 5.07 eV", "formation_energy_in_r2scan_ev": -3.01, "correction_included_in_hse06_ev": 0.52, "bonds_of_the_added_Hf": "O at 2.05, O at 2.05, O at 2.08, O at 2.11, O at 2.11, O at 2.12 Å", "unpaired_electrons_tried_in_either_method": [0], "starts": {"HSE06": 1, "r²SCAN": 7}, "largest_force_ev_per_angstrom": 0.009, "relaxed_positions_of_atoms_that_moved_over_0.15_angstrom": {"Al5": [10.09, 6.08, 7.91], "Mg36": [9.81, 4.03, 0.3], "Mg41": [3.72, 1.73, 4.05], "O47": [1.16, 5.11, 7.28], "O48": [9.25, 6.12, 6.3], "O62": [-0.42, 4.81, 9.34], "O78": [1.55, 3.62, 0.28]}}, {"charge": "0", "unpaired_electrons": 1, "carriers": "on or beside the defect", "formation_energy_in_r2scan_ev": 1.19, "bonds_of_the_added_Hf": "O at 2.05, O at 2.07, O at 2.16, O at 2.19, O at 2.27, O at 2.47 Å", "atoms_with_most_spin": [{"atom": "Hf105", "spin": 0.46}, {"atom": "Mg40", "spin": 0.13, "from_the_added_atom_angstrom": 3.2, "bonds": "O at 1.95, O at 2.08, O at 2.08, O at 2.25 Å"}], "other_minima": [{"uncorrected_energy_over_this_in_hse06_ev": -0.28, "unpaired_electrons": 1, "carriers": "some trapped elsewhere in the film"}], "unpaired_electrons_tried_in_either_method": [1], "starts": {"HSE06": 2, "r²SCAN": 10}, "largest_force_ev_per_angstrom": 0.03, "relaxed_positions_of_atoms_that_moved_over_0.15_angstrom": {"Al1": [-0.14, 4.86, 5.86], "Al2": [-0.77, 8.51, 9.86], "Al5": [9.78, 6.32, 7.98], "Al19": [8.74, 7.14, 4.82], "Al24": [7.62, 5.29, 9.55], "Al26": [6.65, 3.52, 0.86], "Mg36": [9.9, 3.9, 0.34], "Mg42": [4.65, 4.81, 9.06], "O47": [0.89, 5.5, 7.3], "O48": [8.95, 6.15, 6.29], "O52": [7.97, 9.89, 10.29], "O55": [8.3, 7.35, 8.83], "O58": [0.55, 7.48, 9.07], "O62": [-0.79, 4.95, 9.31], "O68": [9.64, 3.37, 6.41], "O92": [6.89, 4.46, 8.19], "O99": [6.04, 6.14, 9.91], "O101": [1.96, 2.29, 5.8], "O104": [8.02, 4.47, 0.36], "Hf105": [1.46, 4.11, 8.7]}}, {"charge": "−1", "unpaired_electrons": 0, "carriers": "on or beside the defect", "lowest_of_the_charges_tried_at_fermi_levels": "above 5.07 eV", "formation_energy_in_r2scan_ev": 5.43, "correction_included_in_hse06_ev": -0.14, "bonds_of_the_added_Hf": "O at 2.03, O at 2.07, O at 2.11, O at 2.12, O at 2.29, Mg at 3.00 Å", "other_minima": [{"uncorrected_energy_over_this_in_hse06_ev": -0.38, "unpaired_electrons": 0, "carriers": "some trapped elsewhere in the film"}, {"uncorrected_energy_over_this_in_hse06_ev": 0.29, "unpaired_electrons": 2, "carriers": "some trapped elsewhere in the film"}], "unpaired_electrons_tried_in_either_method": [0, 2], "starts": {"HSE06": 3, "r²SCAN": 12}, "largest_force_ev_per_angstrom": 0.034, "relaxed_positions_of_atoms_that_moved_over_0.15_angstrom": {"Al1": [-0.17, 4.7, 5.75], "Al3": [2.22, 2.04, 1.53], "Al5": [9.84, 6.16, 7.76], "Al9": [6.63, 8.36, 8.31], "Al18": [2.0, 5.07, 0.71], "Al19": [8.79, 7.18, 4.71], "Al23": [3.83, 2.37, 10.1], "Al24": [7.3, 5.59, 9.32], "Al25": [3.37, 9.59, 5.94], "Al28": [8.57, 1.24, 10.43], "Mg30": [6.07, 5.41, 6.49], "Mg31": [3.52, 9.95, 0.89], "Mg33": [7.94, 3.26, 7.59], "Mg34": [3.82, 9.75, 8.8], "Mg35": [6.05, 0.37, 10.6], "Mg36": [9.72, 4.66, -0.1], "Mg40": [2.92, 4.26, 5.69], "Mg41": [3.84, 1.66, 4.08], "Mg42": [4.61, 4.79, 8.96], "O45": [5.88, 1.44, 4.06], "O47": [0.92, 5.16, 7.29], "O48": [9.11, 6.14, 6.11], "O51": [2.74, 5.49, 9.64], "O55": [8.02, 7.44, 8.92], "O58": [0.4, 7.33, 8.95], "O62": [-1.35, 4.98, 8.87], "O66": [3.13, 1.1, -0.06], "O70": [7.42, 2.13, 0.57], "O71": [3.74, 2.48, 2.31], "O72": [0.93, 8.61, 6.07], "O78": [2.4, 3.35, 0.23], "O79": [7.36, 6.49, 3.9], "O80": [0.95, 2.63, 2.78], "O81": [6.91, 1.83, 6.66], "O84": [2.1, 0.29, 2.1], "O87": [3.38, 7.85, 5.62], "O88": [10.34, 1.32, 0.44], "O92": [6.49, 4.52, 8.14], "O94": [2.08, 9.18, 9.91], "O97": [4.11, 5.38, 6.88], "O99": [5.73, 6.35, 9.73], "O101": [1.91, 2.51, 6.04], "O103": [8.45, 8.76, 5.3], "O104": [7.83, 4.91, 0.22], "Hf105": [1.51, 4.02, 8.87]}}]}